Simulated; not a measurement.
{"formula": "ScAsTe", "space_group": "P4/nmm", "property": "Bader charges", "method": {"name": "r²SCAN, with Bader's analysis of the density", "program": "our DFT code", "known_error": "In our tests on over 100 crystals, our DFT code's and VASP's mean charges of an element differed by 0.01 e in the median, and by about 0.3 e at most, in perchlorates, where our DFT code's match a calculation with all the electrons."}, "notes": ["A Bader charge is not an oxidation state: in a salt it's usually smaller, and in an alloy it also counts how the atoms share the space.", "Our own script averages the atoms' charges, and gives any maximum of the density on a bond between two like atoms of a non-metal or metalloid to those atoms.", "Electrons between the atoms, as in an electride, count as an atom's unless the density has a maximum there.", "The values leave out spin–orbit coupling."], "structure": {"origin_choice": 2, "cell": {"a": 3.911, "c": 8.773}, "sites": [["Sc", "2c", 0.25, 0.25, 0.2477], ["As", "2a", 0.75, 0.25, 0], ["Te", "2c", 0.25, 0.25, 0.6313]], "relaxed_in": "r²SCAN", "starting_structure": "a calculated one from the Alexandria database"}, "values": {"mean_charges_e": {"Sc": 1.63, "As": -0.63, "Te": -1.0}, "mean_basin_volumes_Å3": {"Sc": 11.4, "As": 22.6, "Te": 33.1}}, "ground_state": {"method": "r²SCAN", "program": "our DFT code", "energy_above_hull_meV_per_atom": 73, "magnetic_order": "none"}, "notes_on_the_results": {"notes": ["The remaining notes are on the crystal's structure and ground state.", "Another structure of this formula, one from Alexandria in space group Pnma, lies 20 meV per atom below the crystal."]}, "run_times": {"this_property": ["Our DFT code, r²SCAN single point with Bader charges (6 atoms, 648 k-points): 13 s on 4 vCPUs (AMD EPYC)."]}}